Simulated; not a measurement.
{"formula": "ScAg", "space_group": "Pm-3m", "property": "relaxed structure and ground state", "method": {"name": "optB86b-vdW", "program": "VASP 6.6.1", "in_general": "The crystal is relaxed with density functional theory in VASP, a plane-wave PAW code, using optB86b-vdW, a nonlocal van der Waals functional, with spin. DFT starts from a learned potential's guess (PET-MAD or PET-OMat) where that lies near the starting structure, and from the starting structure too where the guess goes far. A few collinear magnetic orders are tried wherever a moment survives, and the relaxation keeps the starting symmetry unless such an order lowers it. All this is at 0 K, for perfectly ordered crystals, without zero-point energy, spin–orbit coupling or a Hubbard U. VASP gives the energies, forces and stresses, and our own optimiser moves the atoms and the cell, with the stress corrected for the finite cutoff."}, "structure": {"cell": {"a": 3.4}, "sites": [["Sc", "1a", 0, 0, 0], ["Ag", "1b", 0.5, 0.5, 0.5]], "relaxed_in": "optB86b-vdW", "starting_structure": "a measured one from the Crystallography Open Database", "before_relaxation": {"space_group": "Pm-3m", "cell": {"a": 3.412}, "sites": [["Sc", "1a", 0, 0, 0], ["Ag", "1b", 0.5, 0.5, 0.5]]}}, "values": {"volume_Å3_per_atom": 19.65, "density_g_per_cm3": 6.46, "formation_energy_eV_per_atom": -0.309, "band_gap_eV": 0.0, "magnetic_order": "none"}, "measured": ["Measured at an unlisted temperature: a = 3.412 Å (Transactions of the Metallurgical Society of AIME 224, 1082, 1962; COD 1509537). The relaxed volume is 1.1% smaller."], "notes_on_the_results": {"notes": ["Relaxed ScAg: space group Pm-3m, 2 atoms in the primitive cell, 19.65 Å³ per atom, 6.46 g/cm³", "Neighbours: Sc has 8 Ag at 2.94 Å and 6 Sc at 3.40 Å. Ag has 8 Sc at 2.94 Å and 6 Ag at 3.40 Å.", "Formation energy: −0.309 eV per atom, from hcp Sc (space group P6_3/mmc) and fcc Ag (space group Fm-3m).", "Magnetism: no moments. No lower state came from starting with parallel spins.", "Band gap (optB86b-vdW): none, so it is a metal. The density of states at the Fermi level, averaged over about 0.1 eV, is 0.75 per eV per atom."]}, "run_times": {"this_calculation": ["VASP, optB86b-vdW single point, 3 runs (2 atoms, light settings): from 14 s (11×11×11 k-mesh) to 19 s (11×11×11 k-mesh, spin-polarised) on 16 vCPUs, summing to 49 s.", "The learned potential PET-OMat, finite-difference Hessian to precondition DFT's relaxation, 2 runs (2 atoms): 6 s each on 4 vCPUs (Intel Xeon).", "VASP, optB86b-vdW relaxation, 2 runs (2 atoms, 3 steps): 31 s (1,024 k-points) and 44 s (2,916 k-points) on 16 vCPUs (AMD EPYC).", "VASP, optB86b-vdW single point with band energies (2 atoms, 1,024 k-points, bands at 118 k-points): 26 s on 16 vCPUs (AMD EPYC).", "Together these used 41 vCPU-minutes."]}}